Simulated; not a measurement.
{"formula": "Ru5AuGa6", "space_group": "Immm", "property": "relaxed structure and formation energy", "method": {"name": "r²SCAN", "program": "dft", "known_error": "On alloys and other crystals with few anions or none in our tests, it missed measured formation enthalpies by 0.05 eV per atom and volumes by 1.5% on average. Its competing phases and elements may have used any of our builds. Put on one zero, their energies agreed within 0.13 meV per atom in nine of ten, but about one magnetic run in fifty ended in another state."}, "notes": ["A learned potential took the relaxation's first steps, and DFT finished it. No distortion of lower symmetry was looked for, except any that an order of spins or orbitals brings, so the crystal may be unstable against one.", "The values with spin–orbit coupling rest on a further run, with no atom moved. All the others leave it out.", "The hull is built from a list of measured and predicted phases of these elements, in the same method. Most of those were relaxed by a learned potential and then loosely by DFT, which in a few left the potential's cell as it was.", "In our tests the cohesive energies of 22 transition metals missed by 0.4 eV per atom on average, and a compound carries its elements' errors in proportion.", "The states at the Fermi level are averaged over about 0.1 eV.", "A label such as Ru1 counts that element's sites, in the structure's order.", "The formation energy is relative to hcp Ru, fcc Au and α-Ga.", "Our list of phases has no other structure of this formula, so none was compared."], "structure": {"cell": {"a": 4.265, "b": 6.088, "c": 12.781}, "sites": [["Ru", "2a", 0, 0, 0], ["Ru", "4i", 0, 0, 0.3457], ["Ru", "4j", 0.5, 0, 0.1699], ["Au", "2d", 0.5, 0, 0.5], ["Ga", "4h", 0, 0.2726, 0.5], ["Ga", "8l", 0, 0.238, 0.1742]], "relaxed_in": "r²SCAN", "before_relaxation": {"source": "a guess, made by putting other elements into another crystal's structure, and relaxing or resizing it with learned potentials", "space_group": "Immm", "cell": {"a": 4.267, "b": 6.086, "c": 12.781}, "sites": [["Ru", "2a", 0, 0, 0], ["Ru", "4i", 0, 0, 0.3461], ["Ru", "4j", 0.5, 0, 0.1698], ["Au", "2d", 0.5, 0, 0.5], ["Ga", "4h", 0, 0.2732, 0.5], ["Ga", "8l", 0, 0.2382, 0.174]]}}, "values": {"formation_energy_eV_per_atom": -0.333, "energy_above_hull_meV_per_atom": 0, "cohesive_energy_eV_per_atom": 4.66, "band_gap_eV": 0.0, "states_at_fermi_level_per_eV_per_atom": 0.28, "unenhanced_sommerfeld_coefficient_mJ_per_K2_per_mol_of_atoms": 0.66, "density_g_per_cm3": 11.22, "volume_Å3_per_atom": 13.83, "magnetic_order": "none", "formation_energy_with_spin_orbit_eV_per_atom": -0.335, "band_gap_with_spin_orbit_eV": 0.0, "states_at_fermi_level_with_spin_orbit_per_eV_per_atom": 0.29, "dimensions_of_bonding": 3, "is_polar": false, "nearest_neighbours_Å": {"Ru–Ga": 2.54, "Au–Ga": 2.7}, "neighbours": {"Ru1": "8 Ga (4 at 2.54 and 4 at 2.66 Å), 4 Ru at 3.04 Å and 2 Au at 3.04 Å", "Ru2": "8 Ga (2 at 2.58, 2 at 2.63 and 4 at 2.68 Å), 2 Au at 2.90 Å and 4 Ru (2 at 3.05 and 2 at 3.10 Å)", "Ru3": "8 Ga (2 at 2.55 and 6 at 2.58 Å) and 6 Ru (2 at 3.04, 2 at 3.05 and 2 at 3.10 Å)", "Au": "8 Ga (4 at 2.70 and 4 at 2.74 Å) and 6 Ru (4 at 2.90 and 2 at 3.04 Å)", "Ga1": "6 Ru (2 at 2.54 and 4 at 2.58 Å), 2 Au at 2.70 Å and 1 Ga at 2.77 Å", "Ga2": "7 Ru at 2.55 to 2.68 Å, 1 Au at 2.74 Å and 3 Ga (2 at 2.89 and 1 at 2.90 Å)"}, "lowest_mixture_of_other_formulas": [{"formula": "RuGa2", "space_group": "Fddd", "share_of_atoms": 0.75, "formation_energy_eV_per_atom": -0.439, "structure_is_from": "the Materials Project"}, {"formula": "Ru", "share_of_atoms": 0.167}, {"formula": "Au", "share_of_atoms": 0.083}], "energy_above_that_mixture_meV_per_atom": -4}, "notes_on_the_results": {"notes": ["The relaxed crystal is itself among the listed phases, one built by analogy with a form of Ru₅CuGa₆.", "No lower state came from starting with parallel or opposed spins."]}, "run_times": {"relaxation_and_ground_state": ["The learned potential PET-MAD, first guess at the structure, which DFT may not use (12 atoms): 14 s on 4 vCPUs (AMD EPYC).", "r²SCAN single point, 8 runs (12 atoms): from 12 s (72 k-points, spin-polarised) to 31 s (192 k-points, spin-polarised, light settings) on 4 vCPUs (AMD EPYC), summing to 2.7 min.", "r²SCAN single point, 3 runs (24 atoms, 96 k-points, spin-polarised, light settings): 17 to 19 s each on 16 vCPUs (AMD EPYC), summing to 54 s.", "r²SCAN relaxation (12 atoms, 240 k-points, 4 steps): 9 s on 16 vCPUs (AMD EPYC).", "r²SCAN single point with band energies (12 atoms, 243 k-points, bands at 210 k-points): 12 s on 16 vCPUs (AMD EPYC).", "r²SCAN single point with density of states (12 atoms, 135 k-points, 1,080-point k-mesh for the density of states): 12 s on 16 vCPUs (AMD EPYC).", "r²SCAN+SOC single point with density of states (12 atoms, 135 k-points, 1,080-point k-mesh for the density of states): 40 s on 16 vCPUs (AMD EPYC).", "Together these used 45 vCPU-minutes."]}}